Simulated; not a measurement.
{"formula": "Zr3Pd2PtZn3", "space_group": "P-62m", "property": "electric field gradients and quadrupole couplings", "method": {"name": "r²SCAN", "program": "our DFT code", "known_error": "These runs use's own PAW data, which differ from the ground state's."}, "notes": ["The gradients are for atoms at rest. Vzz is the tensor's principal value of largest size. A coupling is the size of eQVzz/h, for the isotope's tabulated quadrupole moment Q (Stone, IAEA, INDC(NDS)-0833, 2021).", "Spin–orbit coupling is left out, which can move the gradients at and beside Pt. In our tests it moved some heavy elements' by next to nothing, and Bi's in Bi₂Se₃ by over half.", "We haven't compared a gradient at Pt with measurement, so the known error doesn't cover it."], "caution": "Some of these results are doubtful; see the notes after them.", "values": {"sites": {"Zr": {"Vzz_1e21_V_per_m2": -2.17, "asymmetry": 0.98, "isotope": "91Zr", "quadrupole_coupling_size_MHz": 9.22, "highest_NQR_line_MHz": 2.45}, "Pd": {"Vzz_1e21_V_per_m2": 12.8, "asymmetry": 0.0, "isotope": "105Pd", "quadrupole_coupling_size_MHz": 204, "highest_NQR_line_MHz": 61.3}, "Pt": {"Vzz_1e21_V_per_m2": 13.2, "asymmetry": 0.0, "Vzz_axis": "along c"}, "Zn": {"Vzz_1e21_V_per_m2": 0.98, "asymmetry": 0.03, "isotope": "67Zn", "quadrupole_coupling_size_MHz": 2.89, "highest_NQR_line_MHz": 0.867}}}, "structure": {"cell": {"a": 7.155, "c": 3.514}, "sites": [["Zr", "3f", 0.3944, 0, 0], ["Pd", "2d", "1/3", "2/3", 0.5], ["Pt", "1a", 0, 0, 0], ["Zn", "3g", 0.7314, 0, 0.5]], "relaxed_in": "r²SCAN", "starting_structure": "a calculated one from the Open Quantum Materials Database"}, "ground_state": {"method": "r²SCAN", "program": "our DFT code", "energy_above_hull_meV_per_atom": 35, "magnetic_order": "none"}, "notes_on_the_results": {"notes": ["By Löwdin's projections in our DFT code, Pt's d orbitals hold 9.15 electrons, and dxy + dx²−y² − (dxz + dyz)/2 − dz² is −0.11, with z along the axis of Vzz. These counts move charge from anions to cations, so they compare only between sites with like neighbours, and to about 0.03 electron. A positive imbalance makes Vzz more positive, but uneven p orbitals, which aren't counted, often outweigh it.", "The gradient at Pd and Pt is what is left of large parts that cancel. In our repeats of gradients over 0.3 × 10²¹ V/m² that passed our other checks, our DFT code's and VASP's sizes differed by over a quarter at 3 of 36 sites of Pd.", "At Zr, Pd and Zn, a coarser mesh of k-points may change the gradient by up to a quarter, or by 0.04 × 10²¹ V/m² where it is small.", "Where the asymmetry is near 1, Vzz's sign and axis say little."]}, "run_times": {"this_property": ["Our DFT code, r²SCAN single point with electric field gradients (9 atoms, 3,312 k-points): 1.9 min on 4 vCPUs (Intel Xeon).", "Our DFT code, r²SCAN single point with electric field gradients on a coarser k-mesh as a check (9 atoms, 1,458 k-points): 76 s on 4 vCPUs (Intel Xeon).", "Our DFT code, r²SCAN single point (9 atoms, 686 k-points): 37 s on 4 vCPUs (AMD EPYC).", "Together these used 15 vCPU-minutes."]}}